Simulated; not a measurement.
{"formula": "Rh3Te8", "space_group": "R-3", "property": "orbital make-up of the electronic states", "method": {"name": "r²SCAN+rVV10, with Löwdin's projections of the states", "program": "our DFT code", "known_error": "In our tests on 61 crystals, our DFT code and VASP agreed within 0.05 eV on a centre and 1 point on a share nine times in ten, but another choice of orbitals often changes a share by 10 to 60% of itself, and typically moves a centre by 0.1 eV, or by 0.3 for an early metal's d and 0.7 for a metal's p."}, "notes": ["Our DFT code projects the states on free atoms' orbitals, made orthogonal by Löwdin's method, and our own script averages over energy, so counts and shares are approximate.", "A shell's centre is the mean energy of the middle 80% of its filled states, over all its element's atoms, and its marks are the means around their 10% and 90% points. Its count includes its share of the bonds, so a formally empty shell has one too.", "Energies are from the Fermi level, and states are counted down to −12 eV, or −17 for Te 5s and Te 5p. A shell may have gaps between its marks, so its centre is a mean and needn't be a level. Weight in a distant band can pull a mark far out, and the centre too.", "Densities of states are of both spins, and are converged to about 5%, except beside narrow peaks and in dips. Those at the Fermi level are averaged over about 0.1 eV, so beside a steep edge they take in its tail.", "The rest of the states lies in shells that aren't named, such as most elements' outer s, or in no orbital, as between the atoms. Most metals' empty p shells aren't projected on, so their neighbours' counts and shares take in part of that weight.", "These states are calculated without spin–orbit coupling, which would split Te 5p."], "structure": {"cell": {"a": 9.197, "c": 11.039}, "sites": [["Rh", "9d", 0.5, 0, 0.5], ["Te", "6c", 0, 0, 0.131], ["Te", "18f", -0.0009, 0.2509, 0.3773]], "relaxed_in": "r²SCAN+rVV10", "starting_structure": "a calculated one from the Materials Project"}, "values": {"filled_shells": {"Rh 4d": {"electrons_per_atom": 8.3, "centre_eV": -3.2, "lower_mark_eV": -5.3, "upper_mark_eV": -1.7}, "Te 5s": {"electrons_per_atom": 1.9, "centre_eV": -12.02, "lower_mark_eV": -13.6, "upper_mark_eV": -7.4}, "Te 5p": {"electrons_per_atom": 4.0, "centre_eV": -3.86, "lower_mark_eV": -6.7, "upper_mark_eV": -1.2}}, "states_at_the_fermi_level_per_eV_per_atom": 0.3, "mean_states_per_eV_per_atom_in_ranges_from_the_fermi_level": {"−1.5 to 0 eV": 0.43, "−0.3 to 0 eV": 0.22, "0 to 0.3 eV": 0.45, "0 to 1.5 eV": 0.56}, "shares_at_the_fermi_level_percent": {"Te 5p": 52, "Rh 4d": 37, "Te 5s": 7, "the rest": 4}, "states_at_the_fermi_level_per_eV_per_atom_of_its_element": {"Rh 4d": 0.41, "Te 5s": 0.027, "Te 5p": 0.22}}, "ground_state": {"method": "r²SCAN+rVV10", "program": "our DFT code", "energy_above_hull_meV_per_atom": 0, "magnetic_order": "none"}, "notes_on_the_results": {"notes": ["Within 1.5 eV of the Fermi level the density of states, per eV and atom and averaged over about 0.1 eV, is highest (0.80) at −1.35 eV. Within 1.5 eV of the Fermi level it is lowest (0.085) at −0.50 eV."]}, "run_times": {"this_property": ["Our DFT code, r²SCAN+rVV10 single point with density of states (11 atoms, 6×6×6 k-mesh, 10×10×10 k-mesh for the density of states): 27 s on 16 vCPUs (AMD EPYC)."]}}